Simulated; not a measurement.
{"material": "amorphous Ti₄₈Zr₂₉Si₂₃ oxide", "nominal_atomic_percent": {"O": 66.67, "Si": 7.67, "Ti": 16.0, "Zr": 9.67}, "how_its_cells_were_made": "The learned potential PET-MAD-S 1.6 cooled 6 melts of about 100 atoms (starting temperature 3200 to 4200 K) at 71 to 93 K/ps, with its pressure corrected to DFT's, to 45% of their starting temperature, and then to 300 K in a few ps. VASP, in r²SCAN+rVV10 without spin, then relaxed each glass's atoms and volume at 0 K. Springs kept the hot anions from pairing. So fast a quench leaves more disorder than a real glass has, and the composition may really crystallise or unmix.", "cell": "Number 1 of 6. One cell's values scatter about the glass's.", "atoms_in_the_cell": {"O": 68, "Si": 8, "Ti": 16, "Zr": 10}, "structure": {"method": "A learned potential's quench, last relaxed in r²SCAN+rVV10 by our DFT code.", "cubic_cell_side_angstrom": 10.885, "positions_angstrom": {"O": [[4.82, 7.22, 9.09], [9.22, 4.79, 4.29], [5.39, 2.28, 7.12], [4.43, 4.06, 5.18], [7.56, 10.42, 4.66], [2.26, 7.39, 0.43], [0.88, 0.79, 4.61], [8.63, 10.33, 1.72], [1.53, 9.77, 2.01], [6.31, 6.21, 6.07], [4.03, 5.39, 3.18], [7.6, 0.84, 6.87], [7.12, 1.96, 9.14], [10.86, 6.74, 4.16], [2.36, 6.53, 8.66], [7.78, 3.5, 7.14], [0.57, 3.55, 4.06], [9.03, 1.74, 4.86], [10.78, 4.62, 7.63], [1.38, 0.24, 8.75], [2.85, 1.74, 3.11], [4.19, 1.2, 0.73], [3.75, 9.46, 10.65], [6.55, 8.96, 2.21], [6.94, 5.26, 9.07], [1.31, 8.95, 4.98], [6.46, 10.49, 10.88], [7.11, 7.96, 7.98], [3.78, 7.02, 5.77], [2.55, 2.66, 5.62], [4.17, 4.76, 10.39], [4.68, 6.85, 1.02], [1.04, 4.86, 9.89], [10.21, 4.52, 1.69], [5.46, 9.04, 6.17], [0.76, 2.47, 10.76], [4.09, 0.48, 8.7], [2.0, 5.29, 4.98], [9.74, 10.34, 6.13], [3.0, 9.08, 8.08], [2.13, 4.64, 1.8], [8.35, 6.7, 2.76], [9.29, 3.52, 9.43], [0.83, 8.47, 9.7], [9.75, 1.16, 8.85], [0.72, 6.84, 6.45], [2.55, 0.32, 6.49], [8.78, 9.29, 9.81], [7.82, 3.09, 2.54], [8.43, 7.83, 5.05], [10.72, 10.42, 0.17], [7.0, 7.22, 0.03], [2.56, 7.48, 3.18], [6.27, 0.5, 2.5], [10.61, 7.45, 1.42], [2.5, 3.18, 8.28], [5.14, 3.05, 2.7], [0.37, 2.08, 6.86], [9.35, 6.34, 9.28], [8.75, 1.51, 0.3], [5.6, 7.49, 3.88], [6.42, 4.91, 1.15], [6.55, 5.14, 3.69], [10.21, 8.4, 7.73], [8.96, 5.83, 6.55], [4.23, 4.87, 7.65], [10.45, 1.33, 2.22], [4.17, 10.5, 3.7]], "Si": [[8.65, 2.02, 9.69], [7.04, 10.35, 1.51], [1.48, 1.46, 5.92], [8.52, 0.41, 5.6], [2.77, 10.69, 8.03], [6.5, 3.96, 2.5], [9.74, 0.46, 1.09], [6.94, 2.15, 7.51]], "Ti": [[7.94, 6.12, 4.98], [3.1, 6.38, 1.81], [8.56, 4.83, 8.14], [4.73, 0.03, 10.36], [3.02, 4.83, 9.03], [2.12, 7.17, 4.95], [10.02, 6.18, 2.6], [0.85, 8.67, 0.74], [3.95, 3.3, 6.82], [3.21, 8.03, 9.6], [0.77, 4.06, 0.63], [4.89, 5.84, 4.79], [8.07, 7.72, 9.5], [4.56, 1.32, 2.47], [5.55, 7.61, 7.18], [5.76, 5.79, 10.32]], "Zr": [[2.12, 10.44, 3.72], [5.89, 9.52, 4.22], [2.75, 3.72, 3.75], [10.25, 8.43, 5.71], [0.45, 2.82, 8.72], [10.47, 10.07, 8.96], [6.43, 6.92, 2.1], [0.33, 6.7, 8.47], [9.64, 2.79, 3.34], [0.02, 4.96, 5.53]]}}, "density": {"method": "The volume that VASP's r²SCAN+rVV10 gave after the learned potential's quench.", "known_error": "It was 4% from the measured density (root mean square) in 45 oxide glasses and dense films.", "g_per_cm3": 3.85}, "thermal_conductivity": {"method": "Calculated by the harmonic theory of Allen and Feldman, in r²SCAN+rVV10 without spin, by our plane-wave PAW DFT code. That relaxed the cell's atoms again at its volume, to 0.003 eV/Å, and found its force constants by perturbation theory, at 500 eV and Γ. They were interpolated to 4×4×4 wavevectors, with the long-ranged forces of the Born charges. A mode's diffusivity sums its couplings to the others by the heat flux, and we gave that sum's delta function a Gaussian's standard deviation of 1.2 meV, which is four spacings of the lower half of the modes. The modes have Bose–Einstein statistics, and the structure is frozen at every temperature. Anharmonicity, the long free paths of sound waves, any electrons' heat and a film's interfaces are left out.", "known_error": "It usually reads low, and it failed its check on films. For about 55 bulk oxide glasses at room temperature, it gave a median 0.8 of the measured value, and 0.65 to 1.1 for eight in ten. About a quarter of those were measured as diffusivities, which we multiplied by our own heat capacities. For 19 oxide and nitride films the median was 0.8 too, but that range was 0.5 to 1.6, and it predicted the changes between one laboratory's films no better than assuming none. In–Zn and In–Ga–Zn oxides read 0.45 to 0.75, and no oxide of Hf or Zr could be checked. Other temperatures are nearly unchecked, and the cold values can be much lower still, as Si₃N₄'s was at 100 K.", "at_300_k_w_per_m_k": 0.908, "along_x_y_and_z_at_300_k_w_per_m_k": [0.922, 0.855, 0.947], "by_temperature_w_per_m_k": {"100 K": 0.442, "150 K": 0.618, "200 K": 0.746, "250 K": 0.839, "300 K": 0.908, "400 K": 0.998, "500 K": 1.05, "600 K": 1.08}}, "dielectric_response": {"method": "Perturbation theory in r²SCAN+rVV10 by our DFT code, on a shifted 2×2×2 mesh, with the ions' part from the harmonic modes at Γ. One soft mode can dominate that part in a cell.", "known_error": "These weren't themselves checked against measurements. In 356 oxide cells both constants were a median 2% above those of a method in VASP, whose static constant erred by about 25% against measured oxides. That one was 1.6 to 1.8 times too high for five of nine films with much La or Zr, and only 0.4 to 0.6 of the four highest measured constants, those of Nb₂O₅, SrTa₂O₆, LaLuO₃ and a bismuth borate.", "electronic_dielectric_constant": 4.15, "static_dielectric_constant": 18.2, "mean_born_charges_e": {"O": -2.32, "Si": 3.85, "Ti": 4.72, "Zr": 5.16}}, "run_times": ["r²SCAN+rVV10 relaxation, perturbation theory with a field and Allen–Feldman sums in our DFT code (102 atoms): 514 s on 16 vCPUs (AMD EPYC)."]}